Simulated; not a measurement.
{"formula": "SrLaPd4", "space_group": "F-43m", "property": "surface energy and work function", "of": {"face": "(1 1 1)", "terminations": ["Sr, with 3 Pd at 1.70 Å beneath it as cut", "Pd, with La at 0.56 Å beneath it as cut"]}, "method": {"name": "r²SCAN on a slab", "program": "dft", "known_error": "In our r²SCAN tests, work functions were 0.2 eV too low on average and up to 0.7 (37 faces of 16 crystals), and five elements' mean surface energies within 21% of measurement; compounds' are untested."}, "notes": ["The surface stress is rough: in our test on one face of a metal, it went from 0.8 to 1.9 N/m with the mesh and the thickness.", "The cut breaks 22.6 Sr–Pd (3.25 Å), 11.3 La–Pd (3.25 Å), 11.3 Pd–Pd (2.77 Å) and 11.3 Sr–La (3.39 Å) bonds per nm², for the two new faces together.", "The slab's two sides differ, so its energy and stress are their means, and any pair of numbers is in the order of the terminations.", "The slab is bare and stoichiometric. A learned potential (PET-OMat) chose its cut and starting positions, from which r²SCAN relaxed it, with its middle held. A reconstruction may have been missed, and no other thickness was tried."], "values": {"mean_surface_energy_J_per_m2": 1.11, "work_function_eV": [2.33, 3.42], "mean_tensile_surface_stress_averaged_over_directions_N_per_m": 2.8, "outer_atoms_move_out_from_slab_middle_A": [{"Sr": 0.05}, {"Pd": -0.11}]}, "structure": {"cell": {"a": 7.838}, "sites": [["Sr", "4a", 0, 0, 0], ["La", "4c", 0.25, 0.25, 0.25], ["Pd", "16e", 0.625, 0.625, 0.625]], "relaxed_in": "r²SCAN", "starting_structure": "a calculated one from the Alexandria database", "slab": {"atoms": 18, "thickness_A": 13.6, "surface_cell": {"a": 5.54, "b": 5.54, "gamma": 120.0}}}, "ground_state": {"method": "r²SCAN", "program": "dft", "energy_above_hull_meV_per_atom": 24, "magnetic_order": "none"}, "notes_on_the_results": {"notes": ["Another cut of this face gives 1.04 J/m², as the mean of its two sides."]}, "run_times": {"this_property": ["The learned potential PET-OMat, first guess at the structure, which DFT may not use (6 atoms): 7 s on 4 vCPUs (AMD EPYC).", "The learned potential PET-OMat, screening and relaxations of candidate slabs, 3 runs (at most 112 atoms): from 30 s (1 face) to 1.9 min (7 faces) on 16 vCPUs (Intel Xeon), summing to 3.1 min.", "r²SCAN relaxation in a fixed cell, 5 runs (cell with vacuum): from 27 s (18 atoms, 49 k-points, 4 steps) to 81 s (30 atoms, 35 k-points, 8 steps) on 16 vCPUs, summing to 5.1 min.", "r²SCAN single point, 7 runs: from 25 s (18 atoms, 100 k-points, cell with vacuum) to 2.7 min (12 atoms, 900 k-points) on 16 vCPUs, summing to 9.7 min.", "r²SCAN single point, 2 runs (6 atoms): 45 s (1,500 k-points) and 85 s (1,680 k-points) on 4 vCPUs (AMD EPYC).", "Together these used 4.9 vCPU-hours.", "These runs were for 5 cuts of its faces together."]}}